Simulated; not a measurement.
{"formula": "Zn2GeSiN4", "space_group": "P2_1", "property": "phonon spectrum", "method": {"name": "harmonic phonons by finite displacements in r²SCAN", "program": "The DFT code for the forces and phonopy 4.13 for the interpolation, with our own scripts for the force constants and sums", "known_error": "In our tests of r²SCAN on insulators without moments, the highest optical frequency at Γ, without any longitudinal shift, was typically 1.3% from the measured one (91 crystals) and the entropy at 298 K 1.2% (62), with nine in ten within about 6 and 4%, but one soft polar mode was 30% too low."}, "notes": ["The force constants are from frozen waves at 8 distinct wavevectors, on a superlattice that is at least 10 Å across.", "The LO–TO splitting is from Born charges and ε∞ found by perturbation theory with r²SCAN.", "The optical frequencies at Γ are without the shift of the longitudinal modes.", "The sums over the modes are given whether or not the crystal survives to each temperature, and leave out anharmonicity and thermal expansion.", "An instability between the calculated wavevectors could be missed, as could a weak one to a uniform strain.", "The Debye temperature is that of a Debye spectrum with the same mean frequency, and can lie far from the usual one, which rests on the sound waves.", "The dispersion's lines are in the reciprocal axes of the conventional cell, and run from Γ up to the wave that doubles the primitive cell. A point with * is interpolated, which is least sure for the lowest branches, and can make a real mode imaginary. At ζ = 0 the longitudinal modes have their shift for that direction.", "Wavevectors q are in the reciprocal axes of the conventional cell.", "The remaining notes are on the crystal's structure and ground state.", "The gap in r²SCAN is typically 20 to 30% too narrow, by our tests."], "values": {"has_imaginary_modes": false, "highest_frequency_cm-1": 951, "optical_frequencies_at_gamma_cm-1": [138, 141, 142, 161, 171, 173, 174, 191, 192, 210, 220, 221, 250, 278, 287, 325, 328, 379, 418, 437, 466, 466, 490, 490, 515, 527, 534, 556, 588, 593, 627, 640, 644, 650, 674, 689, 734, 778, 796, 819, 821, 839, 859, 882, 899], "highest_longitudinal_frequency_at_gamma_cm-1": 951, "frequencies_at_zone_boundary_cm-1": {"q = (0, 0, 1/2)": [102, 109, 112, 115, 159, 160, 174, 175, 181, 183, 185, 189, 211, 221, 230, 235, 249, 285, 323, 331, 376, 418, 438, 448, 461, 488, 513, 524, 537, 546, 555, 595, 613, 614, 637, 650, 672, 673, 712, 758, 781, 808, 824, 833, 849, 874, 883, 936], "q = (1/2, 0, 0)": [110, 112, 117, 124, 139, 146, 158, 161, 173, 173, 180, 184, 218, 228, 240, 250, 268, 283, 325, 343, 370, 407, 432, 449, 475, 498, 507, 517, 522, 527, 557, 589, 603, 614, 652, 657, 675, 683, 683, 731, 779, 789, 820, 837, 877, 879, 900, 915], "q = (0, 1/2, 0)": [111, 111, 115, 115, 149, 149, 153, 153, 172, 172, 177, 177, 219, 219, 232, 232, 297, 297, 349, 349, 394, 394, 428, 428, 489, 489, 494, 494, 537, 537, 569, 569, 618, 618, 644, 644, 679, 679, 743, 743, 787, 787, 820, 820, 849, 849, 920, 920], "q = (1/2, 0, 1/2)": [131, 134, 140, 141, 144, 147, 147, 160, 174, 181, 188, 198, 226, 227, 234, 263, 278, 291, 318, 325, 352, 412, 428, 439, 482, 486, 509, 523, 534, 536, 543, 582, 612, 616, 655, 662, 663, 669, 702, 752, 778, 790, 817, 861, 871, 874, 893, 910], "q = (0, 1/2, 1/2)": [138, 138, 142, 142, 150, 150, 158, 158, 167, 167, 187, 187, 223, 223, 232, 232, 293, 293, 336, 336, 396, 396, 435, 435, 470, 470, 506, 506, 532, 532, 577, 577, 615, 615, 653, 653, 672, 672, 746, 746, 790, 790, 823, 823, 858, 858, 915, 915], "q = (1/2, 1/2, 0)": [141, 141, 145, 145, 154, 154, 158, 158, 165, 165, 170, 170, 202, 202, 246, 246, 308, 308, 345, 345, 389, 389, 428, 428, 480, 480, 497, 497, 541, 541, 559, 559, 626, 626, 659, 659, 675, 675, 734, 734, 776, 776, 823, 823, 871, 871, 914, 914], "q = (1/2, 1/2, 1/2)": [145, 145, 150, 150, 154, 154, 167, 167, 174, 174, 176, 176, 210, 210, 249, 249, 300, 300, 347, 347, 383, 383, 428, 428, 478, 478, 512, 512, 522, 522, 564, 564, 631, 631, 642, 642, 687, 687, 742, 742, 778, 778, 832, 832, 865, 865, 912, 912]}, "dispersion_cm-1": {"(ζ, 0, 0)": {"ζ = 0": [0, 0, 0, 138, 141, 143, 161, 171, 173, 174, 191, 192, 210, 221, 225, 250, 278, 287, 325, 328, 391, 417, 437, 466, 466, 490, 499, 515, 529, 556, 567, 593, 604, 627, 644, 649, 665, 676, 689, 735, 778, 796, 821, 832, 859, 882, 883, 943], "ζ = 1/4*": [63, 68, 117, 135, 146, 152, 154, 158, 168, 176, 180, 186, 210, 217, 230, 252, 281, 287, 326, 336, 380, 418, 430, 457, 471, 491, 502, 515, 530, 542, 562, 594, 598, 623, 648, 652, 670, 676, 690, 733, 778, 792, 821, 836, 867, 881, 886, 933], "ζ = 1/2": [110, 112, 117, 124, 139, 146, 158, 161, 173, 173, 180, 184, 218, 228, 240, 250, 268, 283, 325, 343, 370, 407, 432, 449, 475, 498, 507, 517, 522, 527, 557, 589, 603, 614, 652, 657, 675, 683, 683, 731, 779, 789, 820, 837, 877, 879, 900, 915]}, "(0, ζ, 0)": {"ζ = 0": [0, 0, 0, 138, 141, 142, 161, 171, 173, 174, 191, 192, 211, 220, 222, 250, 283, 298, 325, 328, 379, 417, 438, 466, 466, 490, 493, 527, 534, 547, 557, 588, 600, 628, 640, 650, 674, 689, 713, 734, 796, 798, 819, 822, 839, 859, 899, 947], "ζ = 1/4*": [64, 67, 129, 134, 137, 150, 153, 160, 170, 173, 177, 180, 199, 224, 226, 243, 291, 312, 317, 343, 385, 408, 431, 454, 475, 489, 493, 513, 537, 541, 561, 580, 614, 626, 627, 651, 675, 685, 723, 747, 790, 793, 820, 821, 842, 856, 904, 939], "ζ = 1/2": [111, 111, 115, 115, 149, 149, 153, 153, 172, 172, 177, 177, 219, 219, 232, 232, 297, 297, 349, 349, 394, 394, 428, 428, 489, 489, 494, 494, 537, 537, 569, 569, 618, 618, 644, 644, 679, 679, 743, 743, 787, 787, 820, 820, 849, 849, 920, 920]}, "(0, 0, ζ)": {"ζ = 0": [0, 0, 0, 138, 141, 142, 161, 171, 174, 174, 191, 192, 210, 220, 221, 254, 278, 287, 326, 340, 381, 417, 437, 466, 466, 490, 497, 515, 531, 537, 556, 593, 593, 627, 640, 644, 672, 689, 698, 761, 778, 806, 821, 832, 859, 861, 882, 937], "ζ = 1/4*": [57, 59, 101, 141, 143, 155, 162, 166, 169, 181, 186, 189, 215, 224, 229, 243, 268, 283, 325, 336, 378, 418, 437, 457, 465, 488, 509, 516, 535, 542, 555, 593, 600, 624, 638, 647, 672, 680, 707, 759, 779, 807, 822, 833, 852, 869, 882, 936], "ζ = 1/2": [102, 109, 112, 115, 159, 160, 174, 175, 181, 183, 185, 189, 211, 221, 230, 235, 249, 285, 323, 331, 376, 418, 438, 448, 461, 488, 513, 524, 537, 546, 555, 595, 613, 614, 637, 650, 672, 673, 712, 758, 781, 808, 824, 833, 849, 874, 883, 936]}}, "density_of_states": {"bin_width_cm-1": 50, "percent_of_modes": [0, 1, 9, 15, 8, 4, 5, 3, 5, 5, 8, 4, 6, 7, 2, 5, 4, 5, 4]}, "mean_frequency_cm-1": 457, "mean_frequency_by_element_cm-1": {"Zn": 189, "Ge": 288, "Si": 521, "N": 618}, "debye_temperature_of_the_mean_frequency_K": 877, "widest_gap_cm-1": 11, "branch_groups": [{"branches": 40, "range_cm-1": [0, 765], "kinetic_energy_percent": {"N": 43, "Zn": 30, "Ge": 15, "Si": 12}}, {"branches": 2, "range_cm-1": [776, 808], "kinetic_energy_percent": {"N": 90}}, {"branches": 6, "range_cm-1": [817, 951], "kinetic_energy_percent": {"N": 81, "Si": 18}}], "zero_point_energy_meV_per_atom": 85.0, "vibrational_free_energy_meV_per_atom": {"50 K": 85, "100 K": 84, "200 K": 78, "298 K": 65, "600 K": -6, "1000 K": -152}, "vibrational_entropy_J_per_K_mol_atoms": {"50 K": 0.6, "100 K": 3.2, "200 K": 9.4, "298 K": 15.2, "600 K": 29.0, "1000 K": 40.7}, "isochoric_heat_capacity_J_per_K_mol_atoms": {"50 K": 1.8, "100 K": 6.0, "200 K": 12.3, "298 K": 16.7, "600 K": 22.1, "1000 K": 23.8}, "isochoric_specific_heat_at_298_K_J_per_g_K": 0.463, "mean_on_site_force_constant_N_per_m": {"Zn": 165, "Ge": 468, "Si": 531, "N": 345}, "rms_displacement_along_one_axis_at_298_K_Å": {"Zn": 0.068, "Ge": 0.053, "Si": 0.052, "N": 0.062}, "rms_displacement_along_one_axis_at_0_K_Å": {"Zn": 0.039, "Ge": 0.032, "Si": 0.038, "N": 0.048}, "rms_displacement_by_axis_at_298_K_Å": {"Zn": {"a": 0.069, "b": 0.068, "c": 0.067}, "Ge": {"a": 0.052, "b": 0.054, "c": 0.053}, "Si": {"a": 0.052, "b": 0.052, "c": 0.053}, "N": {"a": 0.062, "b": 0.061, "c": 0.061}}}, "structure": {"cell": {"a": 5.343, "b": 5.098, "c": 6.342, "beta": 90.25}, "sites": [["Zn", "2a", 0.0787, 0, 0.3721], ["Zn", "2a", 0.4106, 0.5009, 0.8788], ["Ge", "2a", 0.4245, 0.503, 0.3704], ["Si", "2a", 0.0742, -0.0011, 0.8786], ["N", "2a", 0.0573, 0.3423, 0.9035], ["N", "2a", 0.091, 0.4007, 0.3482], ["N", "2a", 0.3864, 0.8991, 0.8603], ["N", "2a", 0.4361, 0.8653, 0.3879]], "relaxed_in": "r²SCAN", "starting_structure": "a calculated one from the Materials Project"}, "ground_state": {"method": "r²SCAN", "program": "dft", "energy_above_hull_meV_per_atom": 6, "magnetic_order": "none"}, "notes_on_the_results": {"notes": ["The zone's boundary is listed only where a wave doubles the cell. The softest mode there has 49% of its kinetic energy on Zn, 37% on Ge and 12% on N, and moves the atoms mostly along b."]}, "run_times": {"this_property": ["r²SCAN single point, 49 runs (16 atoms, 96 k-points): 18 to 29 s each on 4 vCPUs (AMD EPYC), summing to 20 min.", "r²SCAN single point, 168 runs (32 atoms, 48 k-points): 11 to 31 s each on 16 vCPUs, summing to 48 min.", "r²SCAN DFPT permittivity and Born charges with their ground state (16 atoms, 54 k-points, further k-points of its own for the field's response): 38 s on 4 vCPUs (Intel Xeon 6975P-C).", "phonopy, phonon spectrum and thermal properties from given force constants (16 atoms): 6 s on 4 vCPUs (AMD EPYC).", "phonopy, phonon density of states from given force constants (16 atoms): 3 s on 4 vCPUs (AMD EPYC).", "phonopy, phonon dispersion from given force constants (16 atoms): 2 s on 4 vCPUs (AMD EPYC).", "Together these used 14 vCPU-hours."]}}